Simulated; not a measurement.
{"formula": "EuMnOS", "space_group": "P6_3mc", "property": "magnetic ground state among collinear orders", "method": {"name": "r²SCAN", "program": "dft", "known_error": "On insulators without a U in our tests, it told rightly whether a magnet has a net moment or is an antiferromagnet in 124 of 135, missed measured ordered moments by 0.4 μB on average, and gave an order to 9 of 22 that really have none. Its competing phases and elements may have used any of our builds. Put on one zero, their energies agreed within 0.13 meV per atom in nine of ten, but about one magnetic run in fifty ended in another state."}, "notes": ["The moments are spins alone, and a site's is that within a sphere whose radius is about 0.4 of its atom's shortest bond.", "r²SCAN can make the volume of a compound of divalent Eu 5% too small.", "r²SCAN puts europium's filled 4f states too high, so the real gap may be much wider than r²SCAN's."], "caution": "Some of these results are doubtful; see the notes after them.", "values": {"magnetic_order": "antiferromagnetic", "kind_of_order_is_decided_in_this_method": false, "net_moment_μB_per_formula_unit": 0.0, "site_moments_μB": {"Eu": [6.58, -6.58], "Mn": [3.63, -3.63], "O": [0.1, -0.1]}, "list_of_orders": [{"order": "the ground state's order (spins opposed in 2/3 of the Mn–Mn pairs at 3.93 Å, none at 5.79 Å and 2/3 of the Eu–Mn pairs at 3.54 Å)", "energy_meV_per_magnetic_atom": -107}, {"order": "spins opposed in 2/3 of the Mn–Mn pairs at 3.93 Å, all at 5.79 Å and 2/3 of the Eu–Mn pairs at 3.54 Å", "energy_meV_per_magnetic_atom": -105}, {"order": "Eu opposed to Mn (spins opposed in none of the Mn–Mn pairs at 3.93 Å, none at 5.79 Å and all of the Eu–Mn pairs at 3.54 Å)", "energy_meV_per_magnetic_atom": -103}, {"order": "parallel spins", "energy_meV_per_magnetic_atom": 0}]}, "structure": {"cell": {"a": 3.913, "c": 11.362}, "sites": [["Eu", "2b", "1/3", "2/3", 0], ["Mn", "2a", 0, 0, 0.2365], ["O", "2a", 0, 0, 0.0662], ["S", "2b", "1/3", "2/3", 0.3135]], "relaxed_in": "r²SCAN", "starting_structure": "a calculated one from the Alexandria database"}, "ground_state": {"method": "r²SCAN", "program": "dft", "energy_above_hull_meV_per_atom": 0}, "notes_on_the_results": {"notes": ["By their coarse meshes of k-points, the list's energies can be several meV off.", "The magnetic order is undecided, since the states that were compared may fill their orbitals differently. The values are for the one that ends lowest. Mn spins are opposed in 2/3 of the Mn–Mn pairs at 3.91 Å. Eu spins are opposed in 2/3 of the Eu–Eu pairs at 3.91 Å. The spins form alternating (110) layers, 2.0 Å apart.", "This is the lowest state found from 14 collinear starts. The list's distances and energies, per Eu or Mn atom, are from rougher runs with fewer k-points, on the structure relaxed from parallel spins. With the two compared states relaxed and with the full k-points, this state lies 115 meV per Eu or Mn atom below parallel spins. The list leaves out further states, from −95 up. In the list, the state at 0 is a metal.", "The starting structure's symmetry leaves electrons in a partly filled degenerate level, which this order's lower symmetry splits. Parallel spins weren't found with it split alike, so the difference between the two isn't a coupling of spins alone.", "In its magnetic order, a distortion shifts atoms by up to 0.03 Å, which is averaged out in the structure that is given."]}}